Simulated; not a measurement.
{"step": "Hf(NH3)Br3* → Hf(NH2)Br3* + H*", "face": "HfN(100)", "about": "Part of a network of reactions for the thermal atomic layer deposition of HfN on itself. The slab was cut from the crystal at rev-vdW-DF2's lattice (a = 4.529 Å), and is 6.9 Å thick, with its lowest 50% of atoms held and Hf and N outermost. In rev-vdW-DF2 it had the lowest surface energy of 6 endings with the film's own formula, of 6 low-index faces that aren't polar, each in its smallest cell. In rev-vdW-DF2's tests of this slab with Cl, CO and an adatom, a finer k-mesh than the energies' moved an energy of adsorption by up to 0.02 eV (1.1%), a wider cell (where the site was the same) by 0.01 eV (0.6%), and more held layers by 0.07 eV (3.0%), where the percentages are of those energies' mean size. Its low work function can bring the program's warning of density in the vacuum, but 7.5 Å more vacuum moved the energies of NH₃, NH₂ and Br by at most 0.001 eV (0.1% of their binding). Vibrations are taken on a rigid slab, so by the reduced mass the stretch of a bond to one of its N, other than H's, can be a quarter or more too low.", "method": "Plane-wave PAW DFT in our DFT code. rev-vdW-DF2 made the structures and vibrations, from starts that learned potentials proposed, and r²SCAN+rVV10, optB88-vdW and RPBE are single points on those structures. optB88-vdW is close kin to rev-vdW-DF2, so their agreement shows little, and RPBE has no dispersion, so it binds large fragments too weakly. A star marks what is adsorbed. Each fragment is alone in its cell on a clean face, where a film that grows is crowded and rough. Energies are electronic, with no zero-point energy unless they say so. The slab is Hf40N40, with its lowest 40 atoms held, in a cell of 1.03 nm² by 25 Å, with a dipole correction. Its k-mesh is 2×2 shifted for structures and 3×3 for energies, which are extrapolated from a Gaussian smearing of 0.2 eV. Each energy had a search for lower electronic states. rev-vdW-DF2's also tested for a magnet, and the other methods have spin only where it found one. Wavenumbers are with the slab held still, so by the reduced mass the stretch of a bond to one of its atoms is too low, by up to about half where that atom is much the lighter. Reactants and products are each at their lowest found, and apart, from runs that aren't among those timed here. Atoms count as bonded within 1.22 times the sum of their covalent radii plus 0.1 Å, and hollows of different stacking aren't told apart.", "search": "The learned potential PET-MAD began 18 scans and 40 guesses with the bonds half made, and refined the lowest, which it also tried at 24 other places. Another learned potential climbed from 32 copies of the lowest tops. DFT tried 1 of the lowest paths, and a lower one may exist. Moves between sites and conformers are taken to be faster than the step. One calculator jumped between all these structures, which is the likely cause of any warning on its trajectory's energy.", "known_errors": ["Against 15 barriers of small molecules on Ru, Rh, Ir and NiAl, derived from measurements (three are those of functionals that match molecular beams, one of them RPBE), the mean absolute error was 0.41 eV (46% of the mean size) in rev-vdW-DF2, 0.50 (55%) in r²SCAN+rVV10, 0.35 (39%) in optB88-vdW and 0.16 (18%) in RPBE. On average rev-vdW-DF2 put the 7 from the gas 0.56 eV (77%) too low, the 5 splittings on the surface 0.29 eV (31%) too low and the 3 recombinations 0.28 eV (22%) too high. In rev-vdW-DF2, 29 differences between them of over 0.2 eV (0.87 on average) were 58% off, and 86% had the right sign. So rev-vdW-DF2 missed our pass mark (0.2 eV and 25%, with differences under 50% off and 85% right in sign). RPBE met it. Trends between faces are barely tested. No measured case had a halogen, a precursor or a large ligand, or was on Mo or a silicide.", "In all 26 whole reactions that were checked against tabulated enthalpies (of metal halides, carbonyls and RuO₄), all four methods put the way from the gaseous precursor to the film too far uphill, by a mean 1.6 to 1.9 eV a molecule (47% to 57% of the mean size). Their spread doesn't show this error, and how it's shared among the steps is unknown.", "A random 162 steps were searched again on PET-MAD alone, about three times as hard and from another seed. In rev-vdW-DF2 its top was over 0.1 eV lower (about 14% of a typical barrier) in 24, and that much higher in 11. Only 10 of the lower ones were converged saddles that lead to the products, and those were at most 0.5 eV lower.", "As a test of the program alone, VASP made r²SCAN+rVV10 single points on the same structures for 1099 steps of smaller fragments without spin. Its barriers differed from our DFT code's by a mean 0.004 eV (0.6% of their mean size), and by at most 0.03."], "outcome": "The top is a saddle that was converged on DFT's forces, with a negative curvature along its mode. DFT relaxations from its two sides gave the structures before and after it. Those could stop at 0.05 eV/Å, so either may be a shelf and no true minimum.", "top_above_the_reactants_eV": {"rev-vdW-DF2": 0.3, "r²SCAN+rVV10": 0.28, "optB88-vdW": 0.3, "RPBE": 0.33, "range": "0.05 eV, 17% of their mean size (0.02 eV without RPBE)"}, "reaction_energy_eV": {"rev-vdW-DF2": -1.7, "r²SCAN+rVV10": -1.97, "optB88-vdW": -1.82, "RPBE": -1.56, "range": "0.41 eV, 23% of their mean size (0.27 eV without RPBE)", "signs": "agree"}, "rates": {"about": "By transition-state theory, at kT/h over the highest in free energy of the top and the two sides, with no tunnelling, diffusion or count of equivalent paths. Where two fragments meet, a constant is per site, and is to be multiplied by both coverages. The adsorbate's atoms vibrate harmonically on a rigid slab, with imaginary modes and those under 50 cm⁻¹ raised to that, which understates the entropy of what is loosely bound.", "°C": [200, 300, 400], "forward": {"rev-vdW-DF2_zero_point_change_to_the_top_eV": -0.17, "rev-vdW-DF2_prefactor_over_the_top_at_300_°C_per_s": "1.1e+12", "log10_rate_constant_per_s": {"rev-vdW-DF2": [10.6, 10.9, 11.1], "r²SCAN+rVV10": [10.9, 11.1, 11.3], "optB88-vdW": [10.6, 10.9, 11.1], "RPBE": [10.3, 10.6, 10.8], "range": [0.6, 0.5, 0.5], "range_without_RPBE": [0.3, 0.2, 0.2]}}, "backward": {"rev-vdW-DF2_zero_point_change_to_the_top_eV": -0.01, "rev-vdW-DF2_prefactor_over_the_top_at_300_°C_per_s": "1.9e+13", "log10_rate_constant_per_s": {"rev-vdW-DF2": [-8.0, -4.3, -1.6], "r²SCAN+rVV10": [-10.7, -6.4, -3.5], "optB88-vdW": [-9.3, -5.3, -2.5], "RPBE": [-6.9, -3.3, -0.8], "range": [3.8, 3.1, 2.7], "range_without_RPBE": [2.7, 2.1, 1.9]}}}, "in_rev-vdW-DF2": {"apart": {"Hf(NH3)Br3*": "Hf to 4 Hf and 1 N; Br to 1 Hf (×3)", "Hf(NH2)Br3*": "Hf to 4 Hf and 1 N; Br to 1 Hf (×3); N to 1 Hf", "H*": "H to 1 Hf"}, "along_the_path": {"before": {"eV_against_the_top_on_the_structures_mesh": -0.28, "parting_N5–H6_Å": 1.03, "bonded": "Hf to 4 Hf and 1 N; Br to 1 Hf (×3)"}, "top": {"eV_against_the_top_on_the_structures_mesh": 0.0, "parting_N5–H6_Å": 1.29, "bonded": "Hf to 4 Hf and 1 N; Br to 1 Hf (×3)"}, "after": {"eV_against_the_top_on_the_structures_mesh": -1.66, "parting_N5–H6_Å": 2.79, "bonded": "Hf to 4 Hf and 1 N; Br to 1 Hf (×3); H to 1 Hf"}}, "at_the_top": {"bonds_to_the_slab_Å": {"Hf1–N(s)": [2.24], "Hf1–Hf(s)": [3.07, 3.26, 3.26, 3.43], "Br2–Hf(s)": [2.77], "Br3–Hf(s)": [2.77], "Br4–Hf(s)": [2.73]}, "own_bonds_Å": {"Hf1–Br2": 2.66, "Hf1–Br3": 2.66, "Hf1–Br4": 2.75, "Hf1–N5": 2.18, "Hf1–H6": 2.08, "N5–H6": 1.29, "N5–H7": 1.02, "N5–H8": 1.02}, "bader_charge_e": -0.74, "bader_charges_e": {"Hf1": 1.68, "Br2": -0.67, "Br3": -0.67, "Br4": -0.68, "N5": -1.14, "H6": -0.01, "H7": 0.37, "H8": 0.37}, "work_function_eV": {"clean": 2.87, "with_it": 3.29}, "d_band_centre_of_the_bonded_atoms_when_clean_eV": 1.44, "largest_move_of_a_slab_atom_Å": 0.15, "wavenumbers_cm-1": "1162i 44 50 51 77 83 115 117 123 133 150 151 159 170 185 387 478 541 739 1136 1405 1527 3377 3480", "structure_Å": "Hf1 0.00 0.00 2.27; Br2 2.38 -1.10 2.72; Br3 -2.32 1.23 2.72; Br4 1.21 2.43 2.70; N5 -0.71 -1.43 3.76; H6 -0.92 -1.84 2.56; H7 -1.63 -1.41 4.20; H8 -0.13 -2.16 4.19; Hf(s) -1.96 1.24 -0.03; Hf(s) -0.92 -1.85 0.00; Hf(s) 2.16 -0.82 -0.03; Hf(s) 1.14 2.28 -0.03; N(s) 0.12 0.24 0.05"}}, "run_times": ["a search for a fragment's poses with the learned potential PET-MAD (88 atoms): 472 s on 16 vCPUs (AMD EPYC).", "a search for a step's saddles with the learned potential PET-MAD (88 atoms): 623 s on 16 vCPUs (AMD EPYC).", "rev-vdW-DF2 search for a saddle and its ends in our DFT code, with the learned potential PET-MAD choosing the steps (88 atoms): 714 s on 16 vCPUs (AMD EPYC).", "rev-vdW-DF2 relaxation of a slab in our DFT code (80 atoms): 41 s on 16 vCPUs (AMD EPYC).", "rev-vdW-DF2 single point on a slab in our DFT code, with a search for lower electronic states, 3 runs (80 to 88 atoms): 50 to 813 s each on 16 vCPUs (AMD EPYC, Intel Xeon).", "r²SCAN+rVV10 single point on a slab in our DFT code, with a search for lower electronic states, 2 runs (80 to 88 atoms): 185 to 665 s each on 16 vCPUs (AMD EPYC, Intel Xeon).", "optB88-vdW single point on a slab in our DFT code, with a search for lower electronic states, 2 runs (80 to 88 atoms): 68 s each on 16 vCPUs (AMD EPYC).", "RPBE single point on a slab in our DFT code, with a search for lower electronic states, 2 runs (80 to 88 atoms): 60 to 218 s each on 16 vCPUs (AMD EPYC, Intel Xeon).", "searches for saddles and their ends with a learned potential, and not DFT (88 atoms): 17 s on one shared H100.", "rev-vdW-DF2 force constants of an adsorbate by finite differences in our DFT code, 2 runs (88 atoms): 660 to 1,172 s each on 16 vCPUs (AMD EPYC, Intel Xeon)."]}